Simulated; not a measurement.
{"formula": "Sc4Au3Al", "space_group": "R-3m", "property": "electric field gradients and quadrupole couplings", "method": {"name": "r²SCAN", "program": "dft", "known_error": "These runs use's own PAW data, which differ from the ground state's."}, "notes": ["The gradients are for atoms at rest. Vzz is the tensor's principal value of largest size. A coupling is the size of eQVzz/h, for the isotope's tabulated quadrupole moment Q (Stone, IAEA, INDC(NDS)-0833, 2021). A site's number counts its element's sites in the structure's order.", "Spin–orbit coupling is left out, which can move the gradients at and beside Au. In our tests it moved some heavy elements' by next to nothing, and Bi's in Bi₂Se₃ by over half."], "caution": "Some of these results are doubtful; see the notes after them.", "structure": {"cell": {"a": 4.77, "c": 23.688}, "sites": [["Sc", "6c", 0, 0, 0.1205], ["Sc", "6c", 0, 0, 0.3732], ["Au", "3a", 0, 0, 0], ["Au", "6c", 0, 0, 0.2379], ["Al", "3b", 0, 0, 0.5]], "relaxed_in": "r²SCAN", "starting_structure": "a calculated one from the Alexandria database"}, "values": {"sites": {"Sc1": {"Vzz_1e21_V_per_m2": -0.05, "asymmetry": 0.0, "isotope": "45Sc", "quadrupole_coupling_size_MHz": 0.264, "highest_NQR_line_MHz": 0.056}, "Sc2": {"Vzz_1e21_V_per_m2": 0.12, "asymmetry": 0.0, "isotope": "45Sc", "quadrupole_coupling_size_MHz": 0.65, "highest_NQR_line_MHz": 0.139}, "Au1": {"Vzz_1e21_V_per_m2": 5.5, "asymmetry": 0.0, "Vzz_axis": "along c (towards a neighbouring Sc)", "isotope": "197Au", "quadrupole_coupling_size_MHz": 72.7, "highest_NQR_line_MHz": 36.3}, "Au2": {"Vzz_1e21_V_per_m2": 7.05, "asymmetry": 0.0, "Vzz_axis": "along c (towards a neighbouring Sc)", "isotope": "197Au", "quadrupole_coupling_size_MHz": 93.3, "highest_NQR_line_MHz": 46.7}, "Al": {"Vzz_1e21_V_per_m2": -0.89, "asymmetry": 0.0, "isotope": "27Al", "quadrupole_coupling_size_MHz": 3.15, "highest_NQR_line_MHz": 0.944}}}, "ground_state": {"method": "r²SCAN", "program": "dft", "energy_above_hull_meV_per_atom": 25, "magnetic_order": "none"}, "notes_on_the_results": {"notes": ["By Löwdin's projections in the DFT code, Au1's d orbitals hold 9.58 electrons, and dxy + dx²−y² − (dxz + dyz)/2 − dz² is 0.00, with z along the axis of Vzz; Au2's d orbitals hold 9.56 electrons, and dxy + dx²−y² − (dxz + dyz)/2 − dz² is −0.01, with z along the axis of Vzz. These counts move charge from anions to cations, so they compare only between sites with like neighbours, and to about 0.03 electron. A positive imbalance makes Vzz more positive, but uneven p orbitals, which aren't counted, often outweigh it.", "The gradient at Au1 and Au2 is less sure than the known error says. Those of linear gold(I) were 11 to 38% too small, and those of square-planar gold(III) up to 1.9 mm/s off, most of all where the measured one is near zero.", "At Sc1, Sc2 and Al, a coarser mesh of k-points may change the gradient by up to a quarter, or by 0.04 × 10²¹ V/m² where it is small."]}, "run_times": {"this_property": ["r²SCAN single point with electric field gradients (8 atoms, 2,916 k-points): 2.6 min on 4 vCPUs (Intel Xeon).", "r²SCAN single point with electric field gradients on a coarser k-mesh as a check (8 atoms, 1,323 k-points): 29 s on 4 vCPUs (Intel Xeon).", "r²SCAN single point (8 atoms, 784 k-points): 23 s on 4 vCPUs (AMD EPYC).", "Together these used 14 vCPU-minutes."]}}